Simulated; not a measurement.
{"formula": "LaMnCoP2", "space_group": "I-4m2", "property": "Bader charges", "method": {"name": "r²SCAN, with Bader's analysis of the density", "program": "our DFT code", "known_error": "In our tests on over 100 crystals, our DFT code's and VASP's mean charges of an element differed by 0.01 e in the median, and by about 0.3 e at most, in perchlorates, where our DFT code's match a calculation with all the electrons."}, "notes": ["A Bader charge is not an oxidation state: in a salt it's usually smaller, and in an alloy it also counts how the atoms share the space.", "Our own script averages the atoms' charges, and gives any maximum of the density on a bond between two like atoms of a non-metal or metalloid to those atoms.", "Electrons between the atoms, as in an electride, count as an atom's unless the density has a maximum there.", "The remaining notes are on the crystal's structure and ground state.", "r²SCAN puts the magnetic metals Cr, Fe and Co too low in energy beside many of their compounds, so one that has been made can seem unstable, most of all where that element is among its competing phases.", "r²SCAN can give a metal moments that are too large, or that the real one lacks, and can choose the wrong order."], "caution": "The crystal's structure or ground state is in some doubt; see the notes after the results.", "structure": {"cell": {"a": 3.826, "c": 11.583}, "sites": [["La", "2a", 0, 0, 0], ["Mn", "2c", 0, 0.5, 0.25], ["Co", "2d", 0, 0.5, 0.75], ["P", "4e", 0, 0, 0.3588]], "relaxed_in": "r²SCAN", "starting_structure": "a calculated one from the Open Quantum Materials Database"}, "values": {"mean_charges_e": {"La": 1.56, "Mn": 0.71, "Co": 0.14, "P": -1.2}, "mean_basin_volumes_Å3": {"La": 21.4, "Mn": 10.9, "Co": 12.2, "P": 20.2}}, "ground_state": {"method": "r²SCAN", "program": "our DFT code", "energy_above_hull_meV_per_atom": 133, "magnetic_order": "antiferromagnetic"}, "notes_on_the_results": {"notes": ["The remaining notes are on the crystal's structure and ground state.", "In its magnetic order, a distortion strains the crystal by up to 0.6%, which is averaged out in the structure that is given."]}, "run_times": {"this_property": ["Our DFT code, r²SCAN single point with Bader charges (10 atoms, 640 k-points, spin-polarised): 36 s on 16 vCPUs (AMD EPYC)."]}}